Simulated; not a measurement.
{"formula": "ZrFeAl", "space_group": "Imma", "property": "optical response and colour of a metal", "method": {"name": "r²SCAN", "program": "dft", "known_error": "In our tests on 21 metals, its reflectance near 633 nm missed the measured one by 4 percentage points in the median, but by 19 to 28 in copper, TiN and AuAl₂, and in an earlier test by 38 in VN."}, "notes": ["The spectrum is that of independent particles, without local fields or spin–orbit coupling. The free electrons' damping isn't calculated, but taken as 0.1 eV. The transitions between bands are smeared by 0.1 eV, and their lifetimes, which would smooth peaks and dips, are left out.", "A reflectance is a flat surface's at normal incidence, and the colour is that of its mirror reflection in daylight. They and ε are means over polarisations. The film is free-standing and has that mean ε, and the sunlight is AM1.5G. The sphere is far smaller than the wavelength, and a value for a range is a mean over photon energy.", "These are the figures of the magnetic order that is given, and can change much with that order. The plasma energy and colour can be far off if the moments are false.", "The lowest plasmon is taken as the first energy at which ε₁ rises through zero with an ε₂ under 2, or under 5 if that zero is sharp. The strongest peak of energy loss can lie far higher. Over 8 eV ε₁ often grazes zero, so the plasmon can be many eV wide, and another zero could have counted. Its energy hasn't been tested against measurement.", "The remaining notes are on the crystal's structure and ground state.", "r²SCAN puts the magnetic metals Cr, Fe and Co too low in energy beside many of their compounds, so one that has been made can seem unstable, most of all where that element is among its competing phases.", "r²SCAN can give a metal moments that are too large, or that the real one lacks, and can choose the wrong order."], "structure": {"cell": {"a": 5.134, "b": 5.242, "c": 7.215}, "sites": [["Zr", "4e", 0, 0.25, 0.6203], ["Fe", "4c", 0.25, 0.25, 0.25], ["Al", "4a", 0, 0, 0]], "relaxed_in": "r²SCAN", "starting_structure": "a calculated one from the Alexandria database"}, "values": {"unscreened_plasma_energy_of_free_electrons_eV": 3.66, "least_unscreened_plasma_energy_over_polarisations_eV": 2.91, "polarisation_of_plasmon_and_onset": "along c", "lowest_plasmon_eV": 17.33, "interband_onset_eV": null, "reflectance_percent": {"450 nm": 50, "550 nm": 54, "633 nm": 56, "650 nm": 56}, "permittivity_at_633_nm": {"ε1": -1.3, "ε2": 21}, "interband_ε2": {"0.5 eV": 51, "0.75 eV": 47, "1 eV": 38, "1.25 eV": 30, "1.5 eV": 25, "2 eV": 20, "3 eV": 13, "5 eV": 7.6}, "plasmonic_quality_−ε1/ε2_at_633_nm": 0.06, "colour_CIELAB": {"L*": 78, "a*": 0, "b*": 4, "C*": 4}, "sunlight_absorbed_by_an_opaque_piece_percent": 42, "daylight_through_a_10_nm_film_percent": 24, "width_of_hyperbolic_range_eV": 0.0, "absorption_of_a_small_sphere_in_water_um2_per_um3": {"400 to 700 nm": 16, "700 to 1350 nm": 5.1}, "mean_interband_ε2_from_800_to_2500_nm": 38}, "ground_state": {"method": "r²SCAN", "program": "dft", "energy_above_hull_meV_per_atom": 6, "magnetic_order": "ferrimagnetic"}, "notes_on_the_results": {"notes": ["The free electrons' plasma energy is 3.66 eV (2.9 along a, 3.8 along b and 4.1 along c). The plasmon is given for light polarised along c, where the crystal conducts best. That polarisation's ε₁ first rises through zero at 6.46 eV, but with an ε₂ of 6.1 that is too damped to count as a plasmon. The lowest zero that is sharp, or has little loss, is the plasmon at 17.33 eV.", "For light polarised along c, the ε₂ of the transitions between bands is already over 1 at 0.3 eV, the lowest energy that is looked at, so no onset is given. A clear window, in which it stays under 1 just above the plasmon, is looked for only where the plasmon lies under 5 eV.", "At 633 nm, by axis, ε is 0.13 + 24i along a, −1.2 + 17i along b and −2.9 + 21i along c. Depending on the polarisation, it reflects 57% along a, 53% along b and 57% along c, a contrast of 5 points by the unrounded values.", "The absorption of a small sphere of it in water has no strong, clear peak between 0.5 and 5 eV, but rises to 64 μm² per μm³ by 5 eV. The sphere's plasmon needs ε₁ near −3.5 and a small ε₂.", "From 2.10 eV to 3.10 eV, ε₁ is negative for one polarisation and positive for another, and that is the widest of several such stretches. But to count as hyperbolic it has to be larger in size than ε₂ in both, and no such range is 0.05 eV wide. Within that stretch it comes nearest at 2.68 eV, where ε is −1.7 + 14i along a, 1.8 + 14i along b and −3.0 + 16i along c."]}, "run_times": {"this_property": ["r²SCAN single point with independent-particle optics (6 atoms, 1,024 k-points, 84 bands, k·p interpolation between the k-points, spin-polarised): 55 s on 16 vCPUs (AMD EPYC)."]}}